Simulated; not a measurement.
{"formula": "Ba6N2Te3", "space_group": "R-3c", "property": "lattice thermal conductivity", "of": {"temperature_K": 300}, "method": {"name": "the phonons' Boltzmann equation with three-phonon, four-phonon and isotope scattering, and wave-like tunnelling between branches, on forces from r²SCAN+rVV10", "program": "The DFT code, phono3py 4.13 and FourPhonon 1.3, with our own scripts for the force constants", "known_error": "In our test of r²SCAN near 300 K on 7 crystals with such strongly damped phonons, it was typically a factor of 1.4 from the measured value, and mostly too low."}, "notes": ["The crystal is taken as perfectly ordered, and any mixing of its elements on one kind of site, as in a solid solution, would usually lower the conductivity, and greatly if their masses differ widely.", "The conductivity is a mean over directions, for the perfect lattice as it is at 0 K, whether or not that survives to this temperature.", "The force constants were fitted to the forces in 64 randomly displaced supercells, with Born charges found by perturbation theory with r²SCAN.", "The strongest bonds set the cubic forces' share, which says little of a loosely held atom.", "The carriers' medians are weighted by the heat that each mode carries, and that of the free path needn't be the product of the other two. These medians follow whichever modes still carry the heat, so more scattering can raise them.", "Branches are counted from the lowest at each wavevector.", "The phonons' mesh has 375 wavevectors, and a listed mode's share of the heat is that of all its equivalent wavevectors together. The modes nearest Γ also stand for the longer waves that the mesh misses, so their shares, and those of the lowest frequencies, depend on the mesh.", "Tunnelling between branches is in the conductivity, and is left out of the shares of the heat and of the medians.", "Wavevectors q are in the reciprocal axes of the conventional cell.", "The values leave out spin–orbit coupling.", "The remaining notes are on the crystal's structure and ground state.", "The gap in r²SCAN+rVV10 is typically 20 to 30% too narrow, by our tests."], "caution": "Some of these results are doubtful; see the notes after them.", "values": {"conductivity_W_per_m_K": 0.89, "conductivity_by_axis_W_per_m_K": {"a": 0.8, "b": 0.8, "c": 1.1}, "isotopically_pure_conductivity_W_per_m_K": 0.9, "conductivity_in_100_nm_grains_W_per_m_K": 0.75, "conductivity_by_axis_within_one_100_nm_grain_W_per_m_K": {"a": 0.64, "b": 0.64, "c": 0.97}, "frequency_below_which_heat_is_carried_in_100_nm_grains_cm-1": {"50%": 37, "90%": 241}, "percent_of_heat_by_the_lowest_three_branches_in_100_nm_grains": 51, "lattice_thermal_diffusivity_mm2_per_s": 0.76, "isochoric_heat_capacity_MJ_per_m3_K": 1.18, "heat_carriers": {"median_free_path_nm": 13, "median_speed_km_per_s": 1.9, "median_lifetime_ps": 7.1, "percent_of_heat_capacity_that_carries_half_the_heat": 1.0}, "frequency_below_which_heat_is_carried_cm-1": {"50%": 30, "90%": 238}, "percent_of_heat_by_frequency_cm-1": {"0 to 50": 66, "50 to 100": 16, "100 to 150": 3, "150 to 200": 0, "200 to 250": 8, "250 to 300": 4, "over 300": 3}, "percent_of_heat_by_branch": {"1": 17, "2": 23, "3": 20, "4": 3, "5": 1, "6": 1, "7 to 66": 35}, "modes_that_carry_the_most_heat": [{"branch": 3, "at": "q = (1/5, 0, 0)", "equivalent_wavevectors": 6, "frequency_cm-1": 20, "speed_km_per_s": 3.5, "lifetime_ps": 25, "percent_of_heat": 7.3}, {"branch": 2, "at": "q = (1/5, 0, 0)", "equivalent_wavevectors": 6, "frequency_cm-1": 12, "speed_km_per_s": 2.0, "lifetime_ps": 47, "percent_of_heat": 4.7}, {"branch": 1, "at": "q = (0, 1/5, 1/5)", "equivalent_wavevectors": 6, "frequency_cm-1": 14, "speed_km_per_s": 1.9, "lifetime_ps": 39, "percent_of_heat": 2.7}, {"branch": 1, "at": "q = (1/5, 0, 0)", "equivalent_wavevectors": 6, "frequency_cm-1": 9, "speed_km_per_s": 1.5, "lifetime_ps": 44, "percent_of_heat": 2.5}, {"branch": 3, "at": "q = (1/5, 0, 1/5)", "equivalent_wavevectors": 6, "frequency_cm-1": 23, "speed_km_per_s": 3.0, "lifetime_ps": 14, "percent_of_heat": 2.5}, {"branch": 2, "at": "q = (0, 1/5, 1/5)", "equivalent_wavevectors": 6, "frequency_cm-1": 16, "speed_km_per_s": 2.2, "lifetime_ps": 24, "percent_of_heat": 2.3}, {"branch": 3, "at": "q = (0, 1/5, 1/5)", "equivalent_wavevectors": 6, "frequency_cm-1": 23, "speed_km_per_s": 2.9, "lifetime_ps": 13, "percent_of_heat": 2.2}, {"branch": 2, "at": "q = (1/5, 0, 1/5)", "equivalent_wavevectors": 6, "frequency_cm-1": 16, "speed_km_per_s": 2.2, "lifetime_ps": 23, "percent_of_heat": 2.2}], "heat_capacity_weighted_anharmonic_linewidth_percent_of_frequency": 4.1, "cubic_forces_at_classical_thermal_displacements_percent_of_harmonic": 18, "four_phonon_percent_of_heat_carrying_phonons_scattering": 8, "tunnelling_percent_of_conductivity": 21}, "structure": {"cell": {"a": 13.337, "c": 14.47}, "sites": [["Ba", "36f", 0.0311, 0.1681, 0.3788], ["N", "6a", 0, 0, 0.25], ["N", "6b", 0, 0, 0], ["Te", "18e", 0.3894, 0, 0.25]], "relaxed_in": "r²SCAN+rVV10", "starting_structure": "a guess, made by putting other elements into another crystal's structure, and relaxing or resizing it with learned potentials"}, "ground_state": {"method": "r²SCAN+rVV10", "program": "dft", "energy_above_hull_meV_per_atom": 0, "magnetic_order": "none"}, "notes_on_the_results": {"notes": ["The conductivity would be 7% higher without four-phonon scattering, and 1% lower in the relaxation-time approximation.", "Our own correction for the longest sound waves, which phono3py's mesh samples poorly, gives 11% of the conductivity.", "The grains' walls are taken to scatter every phonon. The conductivity in grains includes 0.19 W/(m K) of tunnelling, which was calculated again with the walls' scattering added to the modes' widths. The values by axis within one grain include tunnelling.", "Tunnelling isn't calculated again for the mean values without four-phonon scattering and with one isotope of each element, but is held at 0.19 W/(m K).", "By the fitted force constants, the lowest optical mode at Γ is 40 cm⁻¹, with 74% of its kinetic energy on Ba and 25% on Te; and the lowest mode of the waves that double the cell, at q = (0, 1/2, 1), is 26 cm⁻¹, with 69% of its kinetic energy on Ba and 31% on Te. Under 40 cm⁻¹ the fit can be off by tens of cm⁻¹, and can hide a weak instability. A mode can be low because its atoms are heavy, so these shares needn't show which atom is held most loosely.", "At 300 K its phonons are strongly damped. Heat then also shifts their frequencies, which is left out, and can change the value by a third or more.", "A separate calculation of its harmonic spectrum, by frozen waves, found no imaginary mode at its own wavevectors."]}, "run_times": {"this_property": ["Drawing of randomly displaced supercells: 1 s on 4 vCPUs (AMD EPYC).", "r²SCAN+rVV10 single point, 68 runs: from 19 s (66 atoms, 4 k-points) to 1.8 min (110 atoms, 2×2×2 k-mesh) on 16 vCPUs (AMD EPYC), summing to 39 min.", "r²SCAN DFPT permittivity and Born charges with their ground state (22 atoms, 3×3×3 k-mesh, further k-points of its own for the field's response): 74 s on 16 vCPUs (AMD EPYC).", "phono3py and FourPhonon, phonon Boltzmann transport with three-phonon scattering and randomly sampled four-phonon processes, after a fit of force constants to given forces (22 atoms, 375 three-phonon q-points): 7.5 min on 16 vCPUs (AMD EPYC).", "Together these used 13 vCPU-hours."]}}